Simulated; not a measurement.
{"formula": "MnGa4", "space_group": "Im-3m", "property": "relaxed structure and ground state", "method": {"name": "HSEsol", "program": "dft", "in_general": "The crystal is relaxed with density functional theory in a plane-wave PAW code, using HSEsol, a hybrid of PBEsol with a quarter of exact exchange at short range, with spin. DFT starts from a learned potential's guess (PET-MAD or PET-OMat) where that lies near the starting structure, and from the starting structure too where the guess goes far. A few collinear magnetic orders are tried wherever a moment survives, and the relaxation keeps the starting symmetry unless such an order lowers it. All this is at 0 K, for perfectly ordered crystals, without zero-point energy, spin–orbit coupling, a Hubbard U or long-range dispersion forces. Here r²SCAN relaxes each crystal first and searches its magnetic orders. HSEsol then relaxes it again on a coarser k-mesh, and its energy is corrected to the usual mesh by the change that r²SCAN shows between the two. In HSE06, where we tested it, that leaves an error of about 2 meV per atom in an insulator, and up to 20 in a metal. Where both functionals give a crystal no moments and a gap of over 0.15 eV, and r²SCAN shows that the coarser mesh displaces its structure, that is corrected in the same way.", "caveats": ["In a magnetic alloy or element, HSEsol has several states of the d orbitals, and one of lower symmetry may lie below this one. In our tests in HSE06 one did in four of eight such metals, by 0.04 to 0.21 eV per atom. Opposed spins can themselves lower the symmetry and reach such a state, so the difference between the two orders may be off by as much.", "HSEsol keeps HSE06's screening length, which HSE06's authors chose partly by its agreement with 13 solids' measured band gaps."]}, "notes": ["In a magnetic alloy or element, HSEsol has several states of the d orbitals, and one of lower symmetry may lie below this one. In our tests in HSE06 one did in four of eight such metals, by 0.04 to 0.21 eV per atom. Opposed spins can themselves lower the symmetry and reach such a state, so the difference between the two orders may be off by as much.", "HSEsol began from r²SCAN's result, and ran on a coarser k-mesh. Its energy is corrected to the usual mesh by the change that r²SCAN shows between the two, which in a metal leaves it uncertain by 5 to 20 meV per atom."], "structure": {"cell": {"a": 5.576}, "sites": [["Mn", "2a", 0, 0, 0], ["Ga", "8c", 0.25, 0.25, 0.25]], "relaxed_in": "HSEsol", "starting_structure": "a calculated one from the Materials Project", "before_relaxation": {"space_group": "Im-3m", "cell": {"a": 5.544}, "sites": [["Mn", "2a", 0, 0, 0], ["Ga", "8c", 0.25, 0.25, 0.25]]}}, "values": {"volume_Å3_per_atom": 17.34, "density_g_per_cm3": 6.4, "formation_energy_eV_per_atom": -0.032, "band_gap_eV": 0.0, "magnetic_order": "antiferromagnetic", "net_spin_moment_μB_per_formula_unit": 0.0, "largest_atomic_spin_moment_μB": 2.63}, "notes_on_the_results": {"notes": ["Relaxed MnGa₄: space group Im-3m, 5 atoms in the primitive cell, 17.34 Å³ per atom, 6.40 g/cm³", "Neighbours: Mn has 8 Ga at 2.41 Å [cube]. Ga has 2 Mn at 2.41 Å (180° apart) and 6 Ga at 2.79 Å.", "Formation energy: −0.032 eV per atom, from antiferromagnetic δ-Mn (space group Im-3m, not its usual form) and α-Ga (space group Cmce).", "Magnetism: antiferromagnetic, with no net moment. Spins are opposed in all of the Mn–Mn pairs at 4.83 Å and in none at 5.58 Å. The spins form alternating (100) layers, 2.8 Å apart. The moments within atomic spheres, whose radii are about 0.4 of each atom's shortest bond and so grow with it, are Mn ±2.63 μB. r²SCAN searched the magnetic orders from eight collinear starts, and its best with opposed spins was then relaxed in HSEsol, as were parallel spins. In HSEsol it lies 357 meV per Mn below them, give or take 100 on these k-meshes. In r²SCAN itself, the best order with opposed spins lies 148 meV per Mn below parallel spins.", "r²SCAN had relaxed the crystal to 17.27 Å³ per atom.", "Band gap (HSEsol): none, so it is a metal."]}, "run_times": {"this_calculation": ["r²SCAN single point, 18 runs: from 4 s (5 atoms, 8×8×8 k-mesh, light settings) to 21 s (10 atoms, 256 k-points, spin-polarised, light settings) on 4 vCPUs, summing to 3.1 min.", "r²SCAN relaxation, 2 runs (5 atoms, 8×8×8 k-mesh, spin-polarised, 4 steps): 10 to 11 s each on 4 vCPUs (AMD EPYC).", "r²SCAN relaxation, 2 runs (10 atoms, spin-polarised): 8 s (256 k-points, 5 steps) and 13 s (240 k-points, 6 steps) on 16 vCPUs (AMD EPYC).", "HSEsol single point, 6 runs (spin-polarised): from 44 s (5 atoms, 6×6×6 k-mesh) to 3.6 min (10 atoms, 108 k-points) on 16 vCPUs, summing to 9.8 min.", "HSEsol relaxation, 2 runs (spin-polarised, 4 steps): 4.4 min (5 atoms, 6×6×6 k-mesh) and 7.3 min (10 atoms, 108 k-points) on 16 vCPUs (Intel Xeon).", "Together these used 6.1 vCPU-hours."]}}